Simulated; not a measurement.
{"formula": "Y2TiNi4Ge3", "space_group": "P-4m2", "property": "magnetic ground state among collinear orders", "method": {"name": "r²SCAN", "program": "dft", "known_error": "On metals of V to Ni other than oxides and halides in our tests, it told rightly whether a magnet has a net moment or is an antiferromagnet in 82 of 96, made strong magnets' net moments 14% too large on average, and gave moments to 13 of 22 that have no magnetic order. Its competing phases and elements may have used any of our builds. Put on one zero, their energies agreed within 0.13 meV per atom in nine of ten, but about one magnetic run in fifty ended in another state."}, "notes": ["The moments are spins alone, and a site's is that within a sphere whose radius is about 0.4 of its atom's shortest bond.", "A label such as Ni1 counts that element's sites, in the structure's order.", "Moments that are too large can reverse the polarisation's sign, as they do in iron.", "In our tests r²SCAN made most magnetic metals' net moments too large, a few by over half. A weak moment can be several times too large, and even a large one may not be real."], "caution": "Some of these results are doubtful; see the notes after them.", "values": {"magnetic_order": "ferromagnetic", "kind_of_order_is_decided_in_this_method": false, "net_moment_μB_per_formula_unit": 1.79, "magnetisation_T": 0.13, "site_moments_μB": {"Y": 0.07, "Ti": 0.32, "Ni1": 0.51, "Ni2": 0.47, "Ni3": -0.06}, "spin_polarisation_at_fermi_level_percent": -4, "list_of_orders": [{"order": "parallel spins", "energy_meV_per_magnetic_atom": 0}, {"order": "spins opposed in none of the Ni1–Ni2 pairs at 2.79 Å, none of the Ni1–Ni1 pairs at 3.94 Å and half of the Ni2–Ti pairs at 5.14 Å (0.2 μB on Ti)", "energy_meV_per_magnetic_atom": 2.2}, {"order": "spins opposed in none of the Ni1–Ni2 pairs at 2.79 Å, none of the Ni1–Ni1 pairs at 3.94 Å and half of the Ni2–Ti pairs at 5.14 Å", "energy_meV_per_magnetic_atom": 2.2}]}, "structure": {"cell": {"a": 3.942, "c": 10.285}, "sites": [["Y", "2g", 0, 0.5, 0.2611], ["Ti", "1a", 0, 0, 0], ["Ni", "1c", 0.5, 0.5, 0.5], ["Ni", "1d", 0, 0, 0.5], ["Ni", "2g", 0, 0.5, 0.8609], ["Ge", "1b", 0.5, 0.5, 0], ["Ge", "2g", 0, 0.5, 0.6326]], "relaxed_in": "r²SCAN", "starting_structure": "a calculated one from the Alexandria database"}, "ground_state": {"method": "r²SCAN", "program": "dft", "energy_above_hull_meV_per_atom": 55}, "notes_on_the_results": {"notes": ["By their coarse meshes of k-points, the list's energies can be several meV off.", "The polarisation is averaged over about 0.1 eV, and is negative since it favours the minority spin.", "The magnetic order is undecided, since the lowest states are too close to rank with confidence. One of them has opposed spins and no net moment, and the values are for another.", "This is the lowest state found from 15 collinear starts. The list's distances and energies, per magnetic atom, are from rougher runs with fewer k-points, on the structure relaxed from parallel spins. With the two compared states relaxed and with the full k-points, the best other state lies 3.2 meV per magnetic atom higher. The list leaves out further states, from +18.7 up. The atoms that count as magnetic here are all of the Ti and half of the Ni."]}}